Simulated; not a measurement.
{"formula": "Rb2NaAl3F12", "space_group": "P2_1/m", "property": "spin–orbit splittings at the band edges", "method": {"name": "r²SCAN with spin–orbit coupling", "program": "dft", "known_error": "In our tests on 11 semiconductors with no atom heavier than tellurium, r²SCAN's split-off energies were typically 5% under the measured ones (in Carrier and Wei, arXiv:cond-mat/0403409), while its gaps are usually too narrow, and its spin splittings have had only one test against measurement (Sakano et al., arXiv:1205.3005)."}, "notes": ["The bands, and so the gap, were made self-consistent with spin–orbit coupling, with no atom moved.", "The crystal has an inversion, which with time reversal keeps every level twofold, so no band's spins are split.", "Coordinates of k are in the reciprocal axes of the conventional cell.", "The remaining notes are on the crystal's structure and ground state.", "The gap of a halide in r²SCAN is typically 25 to 35% too narrow, by our tests."], "structure": {"cell": {"a": 7.081, "b": 6.982, "c": 9.822, "beta": 90.88}, "sites": [["Rb", "2e", 0.0041, 0.25, 0.3858], ["Rb", "2e", 0.5254, 0.25, 0.1399], ["Na", "2e", 0.2143, 0.25, 0.7446], ["Al", "2a", 0, 0, 0], ["Al", "2d", 0.5, 0, 0.5], ["Al", "2e", 0.7054, 0.25, 0.7741], ["F", "2e", 0.0787, 0.25, 0.0054], ["F", "2e", 0.4906, 0.25, 0.8622], ["F", "2e", 0.5139, 0.25, 0.4438], ["F", "2e", 0.9117, 0.25, 0.6797], ["F", "4f", 0.1368, 0.5343, 0.8546], ["F", "4f", 0.2052, 0.564, 0.109], ["F", "4f", 0.2751, 0.0407, 0.5674], ["F", "4f", 0.3918, 0.5583, 0.3345]], "relaxed_in": "r²SCAN", "starting_structure": "a measured one from the Crystallography Open Database"}, "values": {"r²SCAN_gap_without_the_coupling_eV": 8.0, "r²SCAN_gap_with_the_coupling_eV": 8.0, "valence_top_at": "near k = (0, 0.17, 0)", "conduction_bottom_at": "Γ", "valence_spin_splitting_meV": 0, "valence_spin_splitting_coefficient_α_eV_Å": 0, "conduction_spin_splitting_meV": 0, "conduction_spin_splitting_coefficient_α_eV_Å": 0}, "ground_state": {"method": "r²SCAN", "program": "dft", "energy_above_hull_meV_per_atom": 0, "magnetic_order": "none"}, "notes_on_the_results": {"notes": ["Without the coupling, neither edge is a threefold level that lies clear of the other bands, so no split-off energy is given."]}, "run_times": {"this_property": ["r²SCAN+SOC single point with band energies (36 atoms, 24 k-points, with a search for the band edges over many further k-points): 32 s on 16 vCPUs (AMD EPYC)."]}}